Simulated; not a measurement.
{"formula": "Tl2GeSe3", "space_group": "P-1", "property": "point defect", "of": {"defect": "Al on Ge's site"}, "method": {"name": "HSE06 supercell at one k-point, with the atoms held where r²SCAN+rVV10 left them after a search in PBEsol, and corrected for its size", "program": "VASP 6.6.1, with our DFT code for the band gap and the permittivities, and pydefect 0.10.1 for the correction"}, "notes": ["Charges from +1 to −1 were calculated, in a supercell of 48 atoms whose images lie 11.2 Å apart. There, at one mean-value k-point, away from Γ, VASP relaxed nine defect structures with PBEsol, and then, with r²SCAN+rVV10, the best at each charge that the defect held. A relaxation stops, often at its first step in the second functional, once it is predicted to gain under 4 meV more in the first or 8 meV in the second, and that gain is counted. One that runs out of steps may have up to 50 meV left. The size correction (after Kumagai and Oba) uses a static permittivity of 15 to 28 by axis.", "This Al has no valence electron left to give once the defect's charge is −1, so at +1 the further holes are on the host's atoms. Only the nearest neighbours are listed, so longer bonds may be left out.", "The remaining notes are on the crystal's structure and ground state.", "The gap in r²SCAN+rVV10 is typically 20 to 30% too narrow, by our tests."], "caution": "Some of these results are doubtful; see the notes after them.", "values": {"host_band_gap_eV": 1.6, "stable_charges": null, "transition_levels": [{"charges": "+1/-1", "above_valence_band_eV": null, "below_conduction_band_eV": null}]}, "structure": {"cell": {"a": 6.893, "b": 6.885, "c": 8.728, "alpha": 91.09, "beta": 110.97, "gamma": 113.61}, "sites": [["Tl", "2i", 0.1126, 0.4422, 0.3322], ["Tl", "2i", 0.2503, 0.1778, 0.8938], ["Ge", "2i", 0.4318, 0.0483, 0.3126], ["Se", "2i", 0.2245, 0.9656, 0.4932], ["Se", "2i", 0.2357, 0.7755, 0.0794], ["Se", "2i", 0.4842, 0.6025, 0.7353]], "relaxed_in": "r²SCAN+rVV10", "starting_structure": "a calculated one from the Materials Project"}, "ground_state": {"method": "r²SCAN+rVV10", "program": "our DFT code", "energy_above_hull_meV_per_atom": 0, "magnetic_order": "none"}, "notes_on_the_results": {"notes": ["VASP then ran HSE06 on three of the defect's structures and on the perfect cell, with the atoms held. Those are the states that were stable in r²SCAN or might become so, and the hybrid hasn't tested any other charge. The valence-band top is the perfect cell's highest level, moved by r²SCAN's step from its k-point to the true top, and the gap of 1.6 eV is HSE06's by our DFT code. These values leave out spin–orbit coupling, which narrows the ground state's gap by 0.04 eV.", "The study in r²SCAN has these doubts. At a charge of +1, but for the move of the valence-band top to HSE06's, holes are bound hardly more deeply than in the perfect crystal, if at all, and may lie on the host. So that charge isn't counted. Whether a charge more positive than −1 is stable isn't known, since that turns on an energy that this method can't give. The hybrid ran only on its structures, so a level beside a charge of +1 isn't settled here either.", "As the Fermi level rises through the gap, the defect's charge seems to go from +1 to −1. (+1/−1) isn't settled, and came out 0.17 eV above the valence-band top and 1.42 eV below the conduction-band bottom. It takes more than one electron at once (negative U), and there the charge 0 lies 0.16 eV higher by a hydrogen-like estimate.", "Counting from the valence-band top, the study from r²SCAN+rVV10's energies, in the same gap, has (+1/−1) at 0.04 eV. Not all of that study's levels are settled.", "At a charge of −1, it has 4 Se at 2.33 to 2.44 Å, where Ge had 4 Se at 2.31 to 2.42 Å. At a charge of +1, it has 4 Se at 2.38 to 2.42 Å, where Ge had 4 Se at 2.31 to 2.42 Å, and one Se atom has moved 0.8 Å towards the defect's site."], "on_the_method": {"known_error": "Only two deep acceptors' levels were checked, which were 0.06 and 0.13 eV deeper than measured."}}, "run_times": {"this_property": ["Our DFT code, r²SCAN single point (12 atoms, 36 k-points): 15 s on 4 vCPUs (AMD EPYC).", "Our DFT code, r²SCAN single point (12 atoms, 120 k-points): 12 s on 16 vCPUs (AMD EPYC).", "Our DFT code, r²SCAN single point with band energies, 3 runs (12 atoms, 36 k-points): from 11 s (bands at 75 k-points) to 15 s (bands at 106 k-points) on 16 vCPUs (AMD EPYC), summing to 39 s.", "Our DFT code, HSE06 single point with band energies (12 atoms, 48 k-points, bands at 5 k-points): 2.6 min on 32 vCPUs (Intel Xeon).", "Our DFT code, r²SCAN single point with band energies (12 atoms, 60 k-points, bands at 4 k-points): 34 s on 4 vCPUs (Intel Xeon).", "Our DFT code, r²SCAN DFPT Γ-point phonons, permittivity and Born charges with their ground state (12 atoms, 80 k-points, 180-point k-mesh for the density and further k-points of its own for the field's response): 2.4 min on 16 vCPUs (AMD EPYC).", "Our DFT code, r²SCAN DFPT Γ-point phonons with their ground state (12 atoms, 280 k-points): 3.2 min on 16 vCPUs (AMD EPYC).", "pydefect, finite-size charge corrections, 11 runs: 2 to 3 s each on 4 vCPUs, summing to 24 s.", "Its runs, timed or not, include those on the perfect crystal, and the semilocal search for the defect's structures."]}}